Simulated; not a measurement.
{"formula": "MgNi12B5", "space_group": "Immm", "property": "plasma frequency and Fermi velocity", "method": {"name": "r²SCAN", "program": "The DFT code and BoltzTraP2 26.3.1", "known_error": "In our tests on 28 metals, its plasma frequencies missed the measured ones by 13% in the median and were mostly too high, most of all in the magnets Fe and FeSn, at 1.7 and 2.6 times the measured."}, "notes": ["BoltzTraP2 interpolated the bands from 512 irreducible k-points. The sums over the Fermi surface are at 300 K, without spin–orbit coupling. The plasma frequency is Drude's, unscreened. All electrons are taken to have one mean free path λ, which isn't calculated. Correlations that make electrons heavier are left out."], "structure": {"cell": {"a": 6.65, "b": 6.672, "c": 7.52}, "sites": [["Mg", "2a", 0, 0, 0], ["Ni", "8l", 0, 0.1867, 0.2788], ["Ni", "8m", 0.313, 0, 0.1796], ["Ni", "8n", 0.218, 0.3183, 0], ["B", "2c", 0.5, 0.5, 0], ["B", "4h", 0, 0.3539, 0.5], ["B", "4j", 0.5, 0, 0.3824]], "relaxed_in": "r²SCAN", "starting_structure": "a calculated one from the Alexandria database"}, "values": {"plasma_frequency_eV": 2.26, "rms_fermi_velocity_1e5_m_per_s": 2.07, "resistivity_times_mean_free_path_1e-16_ohm_m2": 22.0, "lowest_plasma_frequency_eV": 1.98, "highest_plasma_frequency_eV": 2.42, "resistivity_times_mean_free_path_along_best_axis_1e-16_ohm_m2": 19.5, "resistivity_times_mean_free_path_along_worst_axis_1e-16_ohm_m2": 28.7}, "ground_state": {"method": "r²SCAN", "program": "dft", "energy_above_hull_meV_per_atom": 95, "magnetic_order": "none"}, "notes_on_the_results": {"notes": ["The plasma frequency is 2.42 eV along a, 2.36 along b and 1.98 along c, with a root mean square of 2.26. On their own k-mesh, these sums have 0.43 states per eV and atom at the Fermi level.", "The resistivity times λ is 19.5 × 10⁻¹⁶ Ω m² along a, 19.8 along b and 28.7 along c, with a harmonic mean of 22.0."]}, "run_times": {"this_property": ["r²SCAN single point with band energies, 5 runs (18 atoms, 288 k-points): from 20 s (bands at 77 k-points) to 62 s (bands at 320 k-points) on 16 vCPUs (Intel Xeon), summing to 2.9 min.", "BoltzTraP2, band interpolation and Boltzmann transport, 3 runs (18 atoms, 9 bands): from 4 s (216 irreducible k-points) to 5 s (77 irreducible k-points) on 4 vCPUs (AMD EPYC), summing to 13 s.", "Together these used 46 vCPU-minutes."]}}